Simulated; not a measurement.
{"formula": "Rb2Pb2Te2S", "space_group": "C2/m", "property": "relaxed structure and formation energy", "method": {"name": "r²SCAN+rVV10", "program": "dft"}, "notes": ["A learned potential took the relaxation's first steps, and DFT finished it. No distortion of lower symmetry was looked for, except any that an order of spins or orbitals brings, so the crystal may be unstable against one.", "The values with spin–orbit coupling rest on a further run, with no atom moved. All the others leave it out. In our tests on four compounds of Pb, formation energies lay 0.12 eV per atom below measured enthalpies on average without the coupling, and 0.03 below with it.", "The hull is built from a list of measured and predicted phases of these elements, in the same method. Most of those were relaxed by a learned potential and then loosely by DFT, which in a few left the potential's cell as it was.", "Without spin–orbit coupling, which lowers free atoms of Tl, Pb, Bi and Po, the cohesive energy is too high.", "The formation energy is relative to bcc Rb, fcc Pb, trigonal Te and orthorhombic S₈.", "Our list of phases has no other structure of this formula, so none was compared.", "Without spin–orbit coupling, the gap in r²SCAN+rVV10 of a compound of Pb, Bi or Po can be far wider than the real one, as it is in PbTe and Bi₂Te₃.", "With spin–orbit coupling a gap in r²SCAN+rVV10 is usually too narrow, so it needn't be nearer the real one than the gap without."], "values": {"formation_energy_eV_per_atom": -0.79, "energy_above_hull_meV_per_atom": 71, "cohesive_energy_eV_per_atom": 3.07, "band_gap_eV": 1.22, "gap_is_direct": false, "least_direct_gap_eV": 1.36, "density_g_per_cm3": 5.17, "volume_Å3_per_atom": 40.03, "magnetic_order": "none", "formation_energy_with_spin_orbit_eV_per_atom": -0.747, "band_gap_with_spin_orbit_eV": 0.71, "least_direct_gap_with_spin_orbit_eV": 0.95, "dimensions_of_bonding": 3, "is_polar": false, "nearest_neighbours_Å": {"Pb–S": 2.75, "Pb–Te": 3.06, "Rb–S": 3.33}, "neighbours": {"Rb": "2 S at 3.33 Å (96° apart), 4 Te (2 at 3.77 and 2 at 4.04 Å) and 1 Rb at 3.95 Å [distorted RbS₂Te₄ trigonal prism]", "Pb": "1 S at 2.75 Å and 3 Te (1 at 3.06 and 2 at 3.22 Å) [PbSTe₃, with angles of 97, 100, 101 and 126°]", "Te": "3 Pb (1 at 3.06 and 2 at 3.22 Å) and 4 Rb (2 at 3.77 and 2 at 4.04 Å)", "S": "2 Pb at 2.75 Å (180° apart) and 4 Rb at 3.33 Å"}, "lowest_mixture_of_other_formulas": [{"formula": "Rb6PbTe4", "space_group": "P6_3mc", "share_of_atoms": 0.524, "formation_energy_eV_per_atom": -1.098, "structure_is_by_analogy": true}, {"formula": "PbS", "space_group": "Fm-3m", "share_of_atoms": 0.286, "formation_energy_eV_per_atom": -0.671, "structure_is_from": "the Materials Project"}, {"formula": "PbTe", "space_group": "Fm-3m", "share_of_atoms": 0.191, "formation_energy_eV_per_atom": -0.489, "structure_is_from": "the Materials Project"}], "energy_above_that_mixture_meV_per_atom": 71}, "structure": {"cell": {"a": 16.154, "b": 4.927, "c": 8.149, "beta": 120.2}, "sites": [["Rb", "4i", 0.4619, 0, 0.6957], ["Pb", "4i", 0.1909, 0, 0.1064], ["Te", "4i", 0.1631, 0, 0.7063], ["S", "2a", 0, 0, 0]], "relaxed_in": "r²SCAN+rVV10", "before_relaxation": {"source": "a calculated one from the Alexandria database", "space_group": "C2/m", "cell": {"a": 16.416, "b": 4.964, "c": 8.651, "beta": 121.77}, "sites": [["Rb", "4i", 0.457, 0, 0.6972], ["Pb", "4i", 0.1902, 0, 0.0925], ["Te", "4i", 0.1649, 0, 0.7095], ["S", "2a", 0, 0, 0]]}}, "notes_on_the_results": {"notes": ["Through its 3 Te and 1 S, Pb shares edges with 2 Pb, and corners with 3 Pb (Pb–Te/S–Pb 100 to 180°). That count leaves out Rb.", "No moments survive from a start with parallel spins.", "The band gap is indirect, from a point near k = (1, 0.11, 0) to the zone-boundary point k = (1, 0, −0.5). The least direct gap lies at the zone-boundary point k = (1, 0, 0). Here k is in the reciprocal axes of the conventional cell."], "on_the_method": {"known_error": "On compounds with a large volume per atom in our tests, it missed measured formation enthalpies by 0.06 eV per atom and volumes by 1.7% on average. Its competing phases and elements may have used any of our builds. Put on one zero, their energies agreed within 0.13 meV per atom in nine of ten, but about one magnetic run in fifty ended in another state."}}, "run_times": {"relaxation_and_ground_state": ["The learned potential PET-MAD, first guess at the structure, which DFT may not use (7 atoms): 8 s on 4 vCPUs (AMD EPYC).", "r²SCAN+rVV10 single point, 2 runs (7 atoms): 10 s (24 k-points) and 19 s (36 k-points, spin-polarised) on 4 vCPUs (Intel Xeon).", "r²SCAN+rVV10 relaxation (7 atoms, 36 k-points, 10 steps): 43 s on 4 vCPUs (Intel Xeon).", "r²SCAN+rVV10 relaxation (7 atoms, 135 k-points, 7 steps): 23 s on 16 vCPUs (Intel Xeon).", "r²SCAN+rVV10 single point with band energies (7 atoms, 45 k-points, bands at 87 k-points): 7 s on 16 vCPUs (Intel Xeon).", "r²SCAN+rVV10 single point with band energies, 2 runs (7 atoms, 45 k-points): 15 s (bands at 11 k-points) and 21 s (bands at 44 k-points) on 4 vCPUs (Intel Xeon).", "r²SCAN+rVV10+SOC single point with band energies, 2 runs (7 atoms, 24 k-points): 10 s (bands at 12 k-points) and 19 s (with a search for the band edges over many further k-points) on 16 vCPUs (Intel Xeon).", "Together these used 23 vCPU-minutes."]}}